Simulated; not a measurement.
{"formula": "Ti4AlC3", "space_group": "P6_3/mmc", "property": "plasma frequency and Fermi velocity", "method": {"name": "r²SCAN", "program": "The DFT code and BoltzTraP2 26.3.1", "known_error": "In our tests on 28 metals, its plasma frequencies missed the measured ones by 13% in the median and were mostly too high, most of all in the magnets Fe and FeSn, at 1.7 and 2.6 times the measured."}, "notes": ["BoltzTraP2 interpolated the bands from 676 irreducible k-points. The sums over the Fermi surface are at 300 K, without spin–orbit coupling. The plasma frequency is Drude's, unscreened. All electrons are taken to have one mean free path λ, which isn't calculated. Correlations that make electrons heavier are left out."], "values": {"plasma_frequency_eV": 3.02, "rms_fermi_velocity_1e5_m_per_s": 4.35, "resistivity_times_mean_free_path_1e-16_ohm_m2": 23.8, "lowest_plasma_frequency_eV": 1.74, "highest_plasma_frequency_eV": 3.49, "resistivity_times_mean_free_path_along_best_axis_1e-16_ohm_m2": 18.0, "resistivity_times_mean_free_path_along_worst_axis_1e-16_ohm_m2": 65.8}, "structure": {"cell": {"a": 3.073, "c": 23.57}, "sites": [["Ti", "4e", 0, 0, 0.153], ["Ti", "4f", "1/3", "2/3", 0.0509], ["Al", "2c", "1/3", "2/3", 0.25], ["C", "2a", 0, 0, 0], ["C", "4f", "1/3", "2/3", 0.6081]], "relaxed_in": "r²SCAN", "starting_structure": "a calculated one, made by putting other elements into a structure from the Materials Project or the Crystallography Open Database and relaxing it with the learned potential PET-OMat"}, "ground_state": {"method": "r²SCAN", "program": "dft", "energy_above_hull_meV_per_atom": 0, "magnetic_order": "none"}, "notes_on_the_results": {"notes": ["The plasma frequency is 3.49 eV in the ab plane and 1.74 along c, with a root mean square of 3.02.", "The resistivity times λ is 18.0 × 10⁻¹⁶ Ω m² in the ab plane and 65.8 along c, with a harmonic mean of 23.8."]}, "run_times": {"this_property": ["r²SCAN single point with band energies, 7 runs (16 atoms, 338 k-points): from 7 s (bands at 54 k-points) to 18 s (bands at 676 k-points) on 16 vCPUs (AMD EPYC), summing to 89 s.", "BoltzTraP2, band interpolation and Boltzmann transport, 4 runs (16 atoms, 6 bands): from 6 s (54 irreducible k-points) to 12 s (676 irreducible k-points) on 4 vCPUs (Intel Xeon), summing to 32 s.", "Together these used 26 vCPU-minutes."]}}